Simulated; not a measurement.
{"formula": "PdTe", "space_group": "R3m", "property": "plasma frequency and Fermi velocity", "method": {"name": "r²SCAN", "program": "The DFT code and BoltzTraP2 26.3.1", "known_error": "In our tests on 28 metals, its plasma frequencies missed the measured ones by 13% in the median and were mostly too high, most of all in the magnets Fe and FeSn, at 1.7 and 2.6 times the measured."}, "notes": ["BoltzTraP2 interpolated the bands from 200 irreducible k-points. The sums over the Fermi surface are at 300 K, without spin–orbit coupling. The plasma frequency is Drude's, unscreened. All electrons are taken to have one mean free path λ, which isn't calculated. Correlations that make electrons heavier are left out."], "values": {"plasma_frequency_eV": 3.68, "rms_fermi_velocity_1e5_m_per_s": 5.31, "resistivity_times_mean_free_path_1e-16_ohm_m2": 21.0, "lowest_plasma_frequency_eV": 2.55, "highest_plasma_frequency_eV": 5.26, "resistivity_times_mean_free_path_along_best_axis_1e-16_ohm_m2": 11.5, "resistivity_times_mean_free_path_along_worst_axis_1e-16_ohm_m2": 35.7}, "structure": {"cell": {"a": 11.194, "c": 3.769}, "sites": [["Pd", "9b", 0.0848, 0.9152, 0], ["Te", "9b", 0.2202, 0.7798, 0.154]], "relaxed_in": "r²SCAN", "starting_structure": "a calculated one from the Open Quantum Materials Database"}, "ground_state": {"method": "r²SCAN", "program": "dft", "energy_above_hull_meV_per_atom": 5, "magnetic_order": "none"}, "notes_on_the_results": {"notes": ["The plasma frequency is 2.55 eV in the ab plane and 5.26 along c, with a root mean square of 3.68. On their own k-mesh, these sums have 0.42 states per eV and atom at the Fermi level.", "The resistivity times λ is 35.7 × 10⁻¹⁶ Ω m² in the ab plane and 11.5 along c, with a harmonic mean of 21.0."]}, "run_times": {"this_property": ["r²SCAN single point with band energies, 2 runs (6 atoms, 432 k-points): 25 s (bands at 88 k-points) and 38 s (bands at 200 k-points) on 4 vCPUs (AMD EPYC).", "r²SCAN single point with band energies (6 atoms, 432 k-points, bands at 320 k-points): 16 s on 16 vCPUs (AMD EPYC).", "BoltzTraP2, band interpolation and Boltzmann transport, 2 runs (6 atoms, 4 bands): 5 s (200 irreducible k-points) and 6 s (88 irreducible k-points) on 4 vCPUs (Intel Xeon).", "Together these used 9.2 vCPU-minutes."]}}